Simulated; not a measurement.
{"formula": "HfZr2Ni2Pd2As4", "space_group": "Pm", "property": "Bader charges", "method": {"name": "r²SCAN, with Bader's analysis of the density", "program": "our DFT code", "known_error": "In our tests on over 100 crystals, our DFT code's and VASP's mean charges of an element differed by 0.01 e in the median, and by about 0.3 e at most, in perchlorates, where our DFT code's match a calculation with all the electrons."}, "notes": ["Sites are numbered by element in the order of the structure's list, and are given only where an element's atoms differ by 0.05 e or more.", "A Bader charge is not an oxidation state: in a salt it's usually smaller, and in an alloy it also counts how the atoms share the space.", "Our own script averages the atoms' charges, and gives any maximum of the density on a bond between two like atoms of a non-metal or metalloid to those atoms.", "Electrons between the atoms, as in an electride, count as an atom's unless the density has a maximum there.", "The values leave out spin–orbit coupling."], "structure": {"cell": {"a": 6.566, "b": 3.869, "c": 7.393, "beta": 91.06}, "sites": [["Hf", "1a", 0, 0, 0], ["Zr", "1a", 0.4877, 0, 0.8698], ["Zr", "1b", 0.5552, 0.5, 0.4827], ["Ni", "1a", 0.4011, 0, 0.232], ["Ni", "1b", 0.6443, 0.5, 0.121], ["Pd", "1a", 0.8811, 0, 0.6101], ["Pd", "1b", 0.178, 0.5, 0.7395], ["As", "1a", 0.271, 0, 0.5333], ["As", "1a", 0.775, 0, 0.2843], ["As", "1b", 0.2742, 0.5, 0.086], ["As", "1b", 0.7748, 0.5, 0.8178]], "relaxed_in": "r²SCAN", "starting_structure": "a calculated one from the Open Quantum Materials Database"}, "values": {"mean_charges_e": {"Hf": 1.7, "Zr": 1.66, "Ni": -0.21, "Pd": -0.49, "As": -0.91}, "charges_of_unlike_sites_e": {"Zr1": 1.63, "Zr2": 1.7, "Pd1": -0.41, "Pd2": -0.57, "As1": -0.8, "As2": -0.78, "As3": -0.93, "As4": -1.13}, "mean_basin_volumes_Å3": {"Hf": 14.0, "Zr": 13.7, "Ni": 12.7, "Pd": 18.5, "As": 21.0}}, "ground_state": {"method": "r²SCAN", "program": "our DFT code", "energy_above_hull_meV_per_atom": 17, "magnetic_order": "none"}, "run_times": {"this_property": ["Our DFT code, r²SCAN single point with Bader charges (11 atoms, 480 k-points): 35 s on 16 vCPUs (Intel Xeon)."]}}